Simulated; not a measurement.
{"formula": "CsKTcI6", "space_group": "P312", "property": "relaxed structure and formation energy", "method": {"name": "r²SCAN+rVV10", "program": "our DFT code"}, "notes": ["The values with spin–orbit coupling rest on a further run, with no atom moved and the spins started along c. All the others leave it out. In our tests on six compounds, our DFT code and VASP differed by 0.01 eV per atom on average in the coupling's effect on the formation energy.", "The hull is built from a list of measured and predicted phases of these elements, in the same method. Most of those were relaxed by a learned potential and then loosely by DFT, which in a few left the potential's cell as it was.", "In our tests the cohesive energies of 22 transition metals missed by 0.4 eV per atom on average, and a compound carries its elements' errors in proportion.", "The density takes Tc's mass number as 98.", "The formation energy is relative to bcc Cs, bcc K, hcp Tc and solid I₂.", "Our list of phases has no other structure of this formula, so none was compared.", "Technetium has no stable isotope, so this crystal is radioactive.", "Its gap is called direct or indirect in the zone of the magnetic cell, which is twice as large as the crystal's primitive cell and folds its bands.", "Without a U, the gap in r²SCAN+rVV10 of a compound with moments on an open d shell can be several times too narrow.", "With spin–orbit coupling a gap in r²SCAN+rVV10 is usually too narrow, so it needn't be nearer the real one than the gap without.", "r²SCAN+rVV10 can choose the wrong magnetic order, or give one to a crystal that really has none."], "caution": "Some of these results are doubtful; see the notes after them.", "structure": {"cell": {"a": 8.387, "c": 7.221}, "sites": [["Cs", "1a", 0, 0, 0], ["K", "1d", "1/3", "2/3", 0.5], ["Tc", "1f", "2/3", "1/3", 0.5], ["I", "6l", 0.4065, 0.0633, 0.7226]], "relaxed_in": "r²SCAN+rVV10", "before_relaxation": {"source": "a calculated one from the Alexandria database", "space_group": "P312", "cell": {"a": 8.522, "c": 7.703}, "sites": [["Cs", "1a", 0, 0, 0], ["K", "1d", "1/3", "2/3", 0.5], ["Tc", "1f", "2/3", "1/3", 0.5], ["I", "6l", 0.4077, 0.0672, 0.7091]]}}, "values": {"formation_energy_eV_per_atom": -0.824, "energy_above_hull_meV_per_atom": 126, "cohesive_energy_eV_per_atom": 2.72, "band_gap_eV": 1.49, "gap_is_direct": true, "least_direct_gap_eV": 1.49, "density_g_per_cm3": 3.89, "volume_Å3_per_atom": 48.88, "magnetic_order": "antiferromagnetic", "kind_of_order_is_decided_in_this_method": true, "net_moment_μB_per_formula_unit": 0.0, "formation_energy_with_spin_orbit_eV_per_atom": -0.813, "band_gap_with_spin_orbit_eV": 1.32, "dimensions_of_bonding": 3, "is_polar": false, "nearest_neighbours_Å": {"Tc–I": 2.74, "K–I": 3.46, "Cs–I": 3.76}, "neighbours": {"Cs": "6 I at 3.76 Å [CsI₆ octahedron, angles 76 to 97°]", "K": "6 I at 3.46 Å", "Tc": "6 I at 2.74 Å [TcI₆ octahedron]", "I": "1 Tc at 2.74 Å, 1 K at 3.46 Å and 1 Cs at 3.76 Å"}, "lowest_mixture_of_other_formulas": [{"formula": "Cs2TcI6", "space_group": "Fm-3m", "share_of_atoms": 0.5, "formation_energy_eV_per_atom": -1.001, "structure_is_from": "the Materials Project"}, {"formula": "K2TcI6", "space_group": "P2_1/c", "share_of_atoms": 0.5, "formation_energy_eV_per_atom": -0.9, "structure_is_from": "the Materials Project"}], "energy_above_that_mixture_meV_per_atom": 126}, "notes_on_the_results": {"notes": ["DFT reaches this structure both by itself and after a learned potential has taken the relaxation's first steps. No distortion of lower symmetry was looked for, except any that an order of spins or orbitals brings, so the crystal may be unstable against one.", "Its band edges weren't searched for again with spin–orbit coupling, so its gap with that may be too wide."], "on_the_method": {"known_error": "On compounds with a large volume per atom in our tests, it missed measured formation enthalpies by 0.06 eV per atom and volumes by 1.7% on average. Its competing phases and elements may have used any of our builds. Put on one zero, their energies agreed within 0.13 meV per atom in nine of ten, but about one magnetic run in fifty ended in another state."}}, "run_times": {"relaxation_and_ground_state": ["The learned potential PET-MAD, first guess at the structure, which DFT may not use (9 atoms): 18 s on 4 vCPUs (Intel Xeon).", "Our DFT code, r²SCAN+rVV10 single point, 6 runs: from 17 s (9 atoms, 3×3×3 k-mesh, light settings) to 70 s (9 atoms, 36 k-points, spin-polarised) on 4 vCPUs (Intel Xeon), summing to 3.9 min.", "Our DFT code, r²SCAN+rVV10 single point, 2 runs (18 atoms, 12 k-points, spin-polarised, light settings): 16 to 19 s each on 16 vCPUs (Intel Xeon).", "Our DFT code, r²SCAN+rVV10 relaxation, 7 runs (spin-polarised): from 6 s (9 atoms, 3×3×3 k-mesh, 2 steps) to 70 s (18 atoms, 48 k-points, 2 steps) on 16 vCPUs, summing to 3.1 min.", "Our DFT code, r²SCAN+rVV10 single point with band energies, 3 runs (18 atoms, spin-polarised): from 34 s (12 k-points, bands at 10 k-points) to 2.3 min (48 k-points, bands at 44 k-points) on 16 vCPUs, summing to 4.0 min.", "Our DFT code, r²SCAN+rVV10+SOC single point with band energies (18 atoms, 12 k-points, bands at 10 k-points): 1.7 min on 16 vCPUs (Intel Xeon).", "Together these used 2.8 vCPU-hours."]}}